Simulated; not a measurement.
{"formula": "Cs3PbCo2F9", "space_group": "P-3m1", "property": "magnetic ground state among collinear orders", "method": {"name": "r²SCAN+U (U = 2.3 eV on Co)", "program": "dft", "known_error": "On oxides and halides with a U in our tests, it told rightly whether a magnet has a net moment or is an antiferromagnet in 158 of 184, missed measured ordered moments by 0.3 μB on average, and gave an order to 10 of 11 that really have none. Its competing phases and elements may have used any of our builds. Put on one zero, their energies agreed within 0.13 meV per atom in nine of ten, but about one magnetic run in fifty ended in another state."}, "notes": ["The moments are spins alone, and a site's is that within a sphere whose radius is about 0.4 of its atom's shortest bond.", "The values with spin–orbit coupling rest on a further run, with no atom moved and the spins started along c. All the others leave it out.", "In our tests on five chlorides and bromides, the gap in r²SCAN with a U was up to 1.5 eV too narrow. We have tested no fluoride, whose gap may be several eV too narrow."], "caution": "Some of these results are doubtful; see the notes after them.", "values": {"magnetic_order": "antiferromagnetic", "kind_of_order_is_decided_in_this_method": true, "net_moment_μB_per_formula_unit": 0.0, "site_moments_μB": {"Co": [2.65, -2.65]}, "with_spin_orbit": {"sizes_of_spin_moments_μB": {"Co": 2.64}}, "without_it_on_the_same_k_points": {"sizes_of_spin_moments_μB": {"Co": 2.65}}, "list_of_orders": [{"order": "the ground state's order (spins opposed in all of the Co–Co pairs at 4.26 Å and all at 6.47 Å)", "energy_meV_per_magnetic_atom": -16.1}, {"order": "spins opposed in all of the Co–Co pairs at 4.26 Å and none at 6.47 Å", "energy_meV_per_magnetic_atom": -15.2}, {"order": "spins opposed in 2/3 of the Co–Co pairs at 4.26 Å and 1/3 at 6.47 Å", "energy_meV_per_magnetic_atom": -11.1}, {"order": "spins opposed in 2/3 of the Co–Co pairs at 4.26 Å and 2/3 at 6.47 Å", "energy_meV_per_magnetic_atom": -10.2}, {"order": "parallel spins", "energy_meV_per_magnetic_atom": 0}]}, "structure": {"cell": {"a": 6.223, "c": 7.673}, "sites": [["Cs", "1a", 0, 0, 0], ["Cs", "2d", "1/3", "2/3", 0.3269], ["Pb", "1b", 0, 0, 0.5], ["Co", "2d", "1/3", "2/3", 0.851], ["F", "3e", 0.5, 0, 0], ["F", "6i", 0.1808, 0.8192, 0.691]], "relaxed_in": "r²SCAN+U (U = 2.3 eV on Co)", "starting_structure": "a calculated one from the Alexandria database"}, "ground_state": {"method": "r²SCAN+U", "program": "dft", "energy_above_hull_meV_per_atom": 10}, "notes_on_the_results": {"notes": ["By their coarse meshes of k-points, the list's energies can be several meV off.", "Spins are opposed in all of the Co–Co pairs at 4.26 Å. The spins form alternating (001) layers, 2.3 to 5.4 Å apart. The pairs that F bridges at over 140° are Co–F–Co at 4.26 Å (180°), all opposed.", "This is the lowest state found from ten collinear starts. The list's distances and energies, per Co, are from rougher runs with fewer k-points, on the structure relaxed from parallel spins. With the full k-points, and relaxed only where that promised a gain, this state lies 16.1 meV per Co below parallel spins. Relaxing this order promised next to no gain, so its structure is the one to which the parallel start relaxed. The list leaves out further states, from −6.0 up.", "The electrons with a U may settle in several states, and this is the lowest that a search found in this cell. A run that starts from free atoms' orbitals, with high parallel spins, ends instead in a metal. That lies 127 meV per atom above the lowest state that a search of the orbitals finds, with both on a starting guess that a learned potential had relaxed and DFT hadn't."]}}